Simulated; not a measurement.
{"formula": "CsGaPu2Cl8", "space_group": "P2/m", "property": "band gap", "method": {"name": "HSE06, without phonons or spin–orbit coupling", "program": "dft", "known_error": "We have no test on such magnets, and in our tests on four magnetic dioxides of actinides HSE06 missed the measured gap by 0.3 eV on average."}, "notes": ["The least direct gap is taken within one spin.", "Spin–orbit coupling, which is left out, splits a partly filled f shell, and may change this gap markedly.", "Coordinates of k are in the reciprocal axes of the conventional cell.", "The remaining notes are on the crystal's structure and ground state.", "A partly filled 5f shell has several states in r²SCAN, and a calculation can end in one that is up to 0.1 eV per atom above the lowest, with another gap and another ranking of the magnetic orders.", "r²SCAN puts the filled 5f levels of plutonium too high and the empty ones too low, so the real gap may be much wider than r²SCAN's, as it was by 1.5 to 2 eV in our tests of three dioxides.", "r²SCAN+rVV10 can choose the wrong magnetic order, or give one to a crystal that really has none."], "caution": "The crystal's structure or ground state is in some doubt; see the notes after the results.", "values": {"band_gap_eV": 3.12, "gap_type": "indirect", "valence_top_at": "zone-boundary point k = (0.5, 0, 0)", "conduction_bottom_at": "zone-boundary point k = (0.5, 0, −0.5)", "least_direct_gap_eV": 3.17, "least_direct_gap_at": "zone-boundary point k = (0.5, 0, 0)", "band_gap_with_spin_orbit_eV": null}, "structure": {"cell": {"a": 7.643, "b": 9.512, "c": 4.772, "beta": 91.29}, "sites": [["Cs", "1a", 0, 0, 0], ["Ga", "1b", 0, 0.5, 0], ["Pu", "2l", 0.5, 0.2543, 0.5], ["Cl", "2m", 0.2972, 0, 0.5107], ["Cl", "2n", 0.2807, 0.5, 0.505], ["Cl", "4o", 0.2895, 0.2608, 0.0015]], "relaxed_in": "r²SCAN+rVV10", "starting_structure": "a calculated one from the Alexandria database"}, "ground_state": {"method": "r²SCAN+rVV10", "program": "dft", "energy_above_hull_meV_per_atom": 112, "band_gap_eV": 0.8, "band_gap_with_spin_orbit_eV": 0.6, "magnetic_order": "ferromagnetic", "kind_of_order_is_decided_in_this_method": false}, "notes_on_the_results": {"notes": ["Both edges belong to the majority spin.", "HSE06 with spin–orbit coupling isn't set up here for magnets. The change that the coupling makes in r²SCAN+rVV10 would leave a gap of 2.92 eV, but what it does to this partly filled shell there needn't hold in HSE06.", "The remaining notes are on the crystal's structure and ground state.", "The crystal's relaxation moved far from the starting structure.", "The ground state's moments on plutonium are the spins alone, without the orbital moments that spin–orbit coupling brings. The real moments on plutonium, and their order, may be quite different, or they may vanish.", "The magnetic order is undecided, since the lowest states are too close to rank with confidence.", "The magnetic order is in doubt, since the runs that ranked the orders may have filled the orbitals differently."]}, "run_times": {"this_property": ["HSE06 single point with band energies, 2 runs (12 atoms, 24 k-points, bands at 5 k-points, spin-polarised): 3.2 to 6.2 min each on 16 vCPUs (AMD EPYC).", "PBEsol+U single point, 2 runs (12 atoms, 12 k-points, spin-polarised): 7 to 23 s each on 4 vCPUs (AMD EPYC).", "PBEsol+U search for the lowest filling of the orbitals (12 atoms, 12 k-points, spin-polarised, light settings): 88 s on 4 vCPUs (AMD EPYC).", "Together these used 2.6 vCPU-hours."]}}